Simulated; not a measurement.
{"formula": "CdZnTe2", "space_group": "I-42d", "property": "band gap under pressure", "method": {"name": "r²SCAN+rVV10, from cells of slightly less and more volume with the shape and atoms relaxed, at 0 K", "program": "our DFT code", "known_error": "In our tests of r²SCAN on nine mostly stiff crystals without moments, the gap's dE/d ln V was on average 1.0 eV from the measured one and its dE/dP 7 meV per GPa, though a soft crystal's error per GPa can be many times that."}, "notes": ["The slopes leave out spin–orbit coupling, which can change them.", "The remaining notes are on the crystal's structure and ground state.", "Only estimates put some other structures of this formula higher, so one may still be lower. They rest partly on a stored DFT result in VASP's r²SCAN+rVV10, shifted by a fit to the scale of our DFT code's r²SCAN+rVV10, and partly on a structure that a learned potential relaxed, and DFT didn't.", "The gap in r²SCAN+rVV10 is typically 20 to 30% too narrow, by our tests.", "With spin–orbit coupling a gap in r²SCAN+rVV10 is usually too narrow, so it needn't be nearer the real one than the gap without."], "structure": {"cell": {"a": 6.321, "c": 12.481}, "sites": [["Cd", "4a", 0, 0, 0], ["Zn", "4b", 0, 0, 0.5], ["Te", "8d", 0.2745, 0.25, 0.125]], "relaxed_in": "r²SCAN+rVV10", "starting_structure": "a calculated one from the Materials Project"}, "values": {"gap_slope_with_pressure_meV_per_GPa": 84.3, "gap_slope_with_log_volume_eV": -3.98, "least_direct_gap_slope_with_log_volume_eV": -3.98, "hydrostatic_bulk_modulus_GPa": 47.2}, "ground_state": {"method": "r²SCAN+rVV10", "program": "our DFT code", "energy_above_hull_meV_per_atom": 4, "band_gap_eV": 1.45, "band_gap_with_spin_orbit_eV": 1.19, "magnetic_order": "none"}, "notes_on_the_results": {"notes": ["With 2% less and more volume (steps of 0.02 in ln V), and the shape and atoms relaxed, the pressure changes by +0.99 and −0.90 GPa, which is a bulk modulus of 47.2 GPa. Each 1% of volume changes a by 0.32% and c by 0.35%.", "The r²SCAN+rVV10 gap changes by +80 meV when squeezed and by −79 meV when stretched, so dE/d ln V is −3.98 eV and dE/dP is 84.3 meV per GPa.", "The gap stays direct, so the least direct gap has nearly the same slope."]}, "run_times": {"this_property": ["Our DFT code, r²SCAN+rVV10 relaxation in a fixed cell, 5 runs (8 atoms, 147 k-points): from 10 s (1 step) to 48 s (3 steps) on 16 vCPUs, summing to 1.8 min.", "Our DFT code, r²SCAN+rVV10 single point with band energies, 3 runs (8 atoms, 36 k-points, bands at 31 k-points): 19 to 37 s each on 4 vCPUs, summing to 75 s.", "Together these used 34 vCPU-minutes."]}}